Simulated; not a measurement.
{"formula": "K3Tl(IO3)6", "space_group": "P-1", "property": "relaxed structure and formation energy", "method": {"name": "r²SCAN", "program": "our DFT code", "known_error": "On oxides and halides in our tests, it missed measured formation enthalpies by 0.07 eV per atom and volumes by 1% on average. Its competing phases and elements may have used any of our builds. Put on one zero, their energies agreed within 0.13 meV per atom in nine of ten, but about one magnetic run in fifty ended in another state."}, "notes": ["A learned potential took the relaxation's first steps, and DFT finished it. No distortion of lower symmetry was looked for, except any that an order of spins or orbitals brings, so the crystal may be unstable against one.", "The values with spin–orbit coupling rest on a further run, with no atom moved. All the others leave it out. In our tests on six compounds, our DFT code and VASP differed by 0.01 eV per atom on average in the coupling's effect on the formation energy.", "The hull is built from a list of measured and predicted phases of these elements, in the same method. Most of those were relaxed by a learned potential and then loosely by DFT, which in a few left the potential's cell as it was.", "Without spin–orbit coupling, which lowers free atoms of Tl, Pb, Bi and Po, the cohesive energy is too high.", "A label such as K1 counts that element's sites, in the structure's order.", "The formation energy is relative to bcc K, hcp Tl, solid I₂ and O₂ molecules.", "Our list of phases has no other structure of this formula, so none was compared.", "The gap in r²SCAN is typically 20 to 30% too narrow, by our tests."], "structure": {"cell": {"a": 6.974, "b": 7.1, "c": 10.729, "alpha": 98.15, "beta": 108.89, "gamma": 102.57}, "sites": [["K", "1a", 0, 0, 0], ["K", "2i", 0.3681, 0.0346, 0.7904], ["Tl", "1g", 0, 0.5, 0.5], ["I", "2i", 0.1375, 0.5621, 0.8825], ["I", "2i", 0.2198, 0.9712, 0.3968], ["I", "2i", 0.4374, 0.4669, 0.3037], ["O", "2i", 0.0071, 0.8558, 0.236], ["O", "2i", 0.0575, 0.6296, 0.717], ["O", "2i", 0.1112, 0.4203, 0.0968], ["O", "2i", 0.1221, 0.8321, 0.5073], ["O", "2i", 0.2981, 0.8064, 0.9773], ["O", "2i", 0.3179, 0.4583, 0.5401], ["O", "2i", 0.3929, 0.2007, 0.2623], ["O", "2i", 0.4136, 0.8487, 0.3764], ["O", "2i", 0.439, 0.4593, 0.8124]], "relaxed_in": "r²SCAN", "before_relaxation": {"source": "a guess, made by putting other elements into another crystal's structure, and relaxing or resizing it with learned potentials", "space_group": "P-1", "cell": {"a": 6.947, "b": 7.093, "c": 10.69, "alpha": 98.29, "beta": 108.46, "gamma": 102.87}, "sites": [["K", "1a", 0, 0, 0], ["K", "2i", 0.3669, 0.0386, 0.7914], ["Tl", "1g", 0, 0.5, 0.5], ["I", "2i", 0.1362, 0.5605, 0.883], ["I", "2i", 0.222, 0.9719, 0.3988], ["I", "2i", 0.4347, 0.4649, 0.3031], ["O", "2i", 0.007, 0.8506, 0.2372], ["O", "2i", 0.0538, 0.6313, 0.7165], ["O", "2i", 0.1158, 0.4213, 0.0944], ["O", "2i", 0.1199, 0.8325, 0.5104], ["O", "2i", 0.2991, 0.8078, 0.979], ["O", "2i", 0.3197, 0.4585, 0.5386], ["O", "2i", 0.387, 0.195, 0.2627], ["O", "2i", 0.4182, 0.847, 0.3793], ["O", "2i", 0.4359, 0.4635, 0.8137]]}}, "values": {"formation_energy_eV_per_atom": -0.736, "energy_above_hull_meV_per_atom": 0, "cohesive_energy_eV_per_atom": 3.0, "band_gap_eV": 2.82, "gap_is_direct": false, "least_direct_gap_eV": 2.88, "density_g_per_cm3": 4.77, "volume_Å3_per_atom": 17.05, "magnetic_order": "none", "formation_energy_with_spin_orbit_eV_per_atom": -0.718, "band_gap_with_spin_orbit_eV": 2.82, "least_direct_gap_with_spin_orbit_eV": 2.87, "dimensions_of_bonding": 3, "is_polar": false, "nearest_neighbours_Å": {"I–O": 1.79, "Tl–O": 2.21, "K–O": 2.68}, "neighbours": {"K1": "8 O at 2.78 to 3.10 Å", "K2": "8 O at 2.68 to 3.02 Å", "Tl": "6 O (2 at 2.21, 2 at 2.25 and 2 at 2.31 Å) [TlO₆ octahedron, angles 80 to 100°]", "I1, I2 and I3": "3 O at 1.79 to 1.87 Å [IO₃ trigonal pyramid]", "O1": "1 I at 1.81 Å and 2 K at 2.83 and 2.85 Å", "O2 and O4": "1 I at 1.85 Å, 1 Tl at 2.25 to 2.31 Å (I–O–Tl 134 to 139°) and 1 K at 2.92 to 3.02 Å", "O3, O8 and O9": "1 I at 1.80 to 1.85 Å and 1 K at 2.80 to 2.91 Å", "O5": "1 I at 1.79 Å and 3 K (1 at 2.68, 1 at 2.78 and 1 at 2.85 Å)", "O6": "1 I at 1.87 Å and 1 Tl at 2.21 Å (I–O–Tl 133°)", "O7": "1 I at 1.81 Å and 2 K at 2.73 and 3.10 Å"}, "shortest_distances_of_other_pairs_Å": {"K–K": 3.92}, "lowest_mixture_of_other_formulas": [{"formula": "KIO3", "space_group": "R3", "share_of_atoms": 0.536, "formation_energy_eV_per_atom": -0.994, "structure_is_from": "the Materials Project"}, {"formula": "Tl(IO3)3", "space_group": "R-3", "share_of_atoms": 0.464, "formation_energy_eV_per_atom": -0.376, "structure_is_from": "the Materials Project"}], "energy_above_that_mixture_meV_per_atom": -29}, "notes_on_the_results": {"notes": ["Through its 6 O, Tl shares corners with 6 I. Through its 3 O, each I shares a corner with 1 Tl. That count leaves out K.", "The relaxed crystal is itself among the listed phases, one built by analogy with a form of K₃InI₆O₁₈.", "No moments survive from a start with parallel spins.", "The band gap is indirect, from the zone-boundary point k = (0, 0.5, −0.5) to a point near k = (−0.18, 0.26, 0.49). The least direct gap lies at the zone-boundary point k = (0, 0.5, −0.5). Here k is in the reciprocal axes of the conventional cell."]}, "run_times": {"relaxation_and_ground_state": ["The learned potential PET-MAD, first guess at the structure, which DFT may not use (28 atoms): 12 s on 4 vCPUs (AMD EPYC).", "Our DFT code, r²SCAN single point, 2 runs (28 atoms): 20 s (24 k-points, spin-polarised) and 32 s (96 k-points) on 16 vCPUs (Intel Xeon).", "Our DFT code, r²SCAN single point (28 atoms, 18 k-points): 30 s on 4 vCPUs (Intel Xeon).", "Our DFT code, r²SCAN relaxation (28 atoms, 24 k-points, 8 steps): 32 s on 16 vCPUs (Intel Xeon).", "Our DFT code, r²SCAN single point with band energies, 3 runs (28 atoms, 24 k-points): from 13 s (bands at 60 k-points) to 29 s (bands at 91 k-points) on 16 vCPUs, summing to 64 s.", "Our DFT code, r²SCAN+SOC single point with band energies (28 atoms, 18 k-points, bands at 13 k-points): 35 s on 16 vCPUs (Intel Xeon).", "Together these used 52 vCPU-minutes."]}}